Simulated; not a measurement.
{"formula": "SrCrP2O7", "space_group": "P2_1/c", "property": "dielectric response", "method": {"name": "r²SCAN+U (U = 1 eV on Cr) finite displacements for the vibrations and the Born charges, by forces and Berry phases, and PBEsol+U (U = 2.8 eV on Cr) perturbation theory for the electronic permittivity, at 0 K, in its magnetic order", "program": "dft", "known_error": "In our tests on magnetic insulators, nearly all with a U, PBEsol's electronic permittivity on its own structures was typically 17% above the measured one (17 crystals, whose mean errors ran from 5 to 40%), and in CrN, where it stood in as it does here, both permittivities were about 35% above those of one measured film."}, "notes": ["The indices and the reflectance, at normal incidence, hold well below the gap and above the vibrations, and the polarisability is by Clausius and Mossotti's relation. A single permittivity is a mean over directions, and the single index and the reflectance follow from the mean electronic permittivity. The principal indices are listed lowest first, and the birefringence is their spread.", "Tensors have x along a and y in the plane of a and b, and a Born tensor is that of the atom at its site's listed position, with a row for each direction of the field. An element's sites are numbered in the structure's order.", "The listed frequencies are harmonic, at Γ and transverse, with each degenerate set given once. Stability away from Γ wasn't calculated.", "The remaining notes are on the crystal's structure and ground state.", "In our tests on oxides, the gap in r²SCAN with a U missed measured ones by 0.5 eV on average, and was about as often too wide as too narrow.", "r²SCAN+U can choose the wrong magnetic order, or give one to a crystal that really has none."], "caution": "Some of these results are doubtful; see the notes after them.", "structure": {"cell": {"a": 5.441, "b": 8.302, "c": 13.639, "beta": 113.18}, "sites": [["Sr", "4e", 0.0081, 0.1574, 0.2215], ["Cr", "4e", 0.3206, 0.6448, 0.6108], ["P", "4e", 0.3285, 0.1973, 0.0141], ["P", "4e", 0.4072, 0.0389, 0.6612], ["O", "4e", 0.1244, 0.1815, 0.9013], ["O", "4e", 0.1842, 0.0616, 0.6995], ["O", "4e", 0.2577, 0.099, 0.0948], ["O", "4e", 0.3149, 0.1165, 0.5448], ["O", "4e", 0.3337, 0.6237, 0.7663], ["O", "4e", 0.3822, 0.6645, 0.472], ["O", "4e", 0.4748, 0.6351, 0.1498]], "relaxed_in": "r²SCAN+U (U = 1 eV on Cr)", "starting_structure": "a measured one from the Crystallography Open Database"}, "values": {"static_permittivity": 7.3, "electronic_permittivity": 3.0, "ionic_permittivity": 4.3, "refractive_index": 1.73, "principal_refractive_indices": [1.713, 1.739, 1.744], "birefringence": 0.031, "reflectance_below_the_gap": 0.072, "electronic_polarisability_Å3_per_formula_unit": 13.5, "static_permittivity_tensor": [[7.45, 0, 0.31], [0, 7.33, 0], [0.31, 0, 7.13]], "electronic_permittivity_tensor": [[2.97, 0, -0.04], [0, 3.04, 0], [-0.04, 0, 2.99]], "born_charges_e": [{"site": "Sr", "mean": 2.59, "tensor": [[2.76, 0.08, 0.02], [-0.05, 2.49, 0.08], [0, 0.19, 2.52]]}, {"site": "Cr", "mean": 2.19, "tensor": [[2.0, 0.16, -0.38], [0.28, 2.39, 0.15], [-0.19, 0.27, 2.18]]}, {"site": "P1", "mean": 3.56, "tensor": [[3.49, -0.09, 0.14], [0.12, 3.64, -0.21], [-0.39, 0.61, 3.56]]}, {"site": "P2", "mean": 3.58, "tensor": [[3.1, -0.1, -0.12], [-0.2, 4.0, -0.55], [0.01, 0.13, 3.63]]}, {"site": "O1", "mean": -1.69, "tensor": [[-1.8, -0.04, -0.35], [-0.15, -1.13, 0.07], [-0.4, 0, -2.15]]}, {"site": "O2", "mean": -1.68, "tensor": [[-2.13, 0.08, 0.31], [0.04, -1.56, 0.06], [0.36, -0.05, -1.34]]}, {"site": "O3", "mean": -1.69, "tensor": [[-1.45, -0.19, 0.42], [-0.27, -2.03, 0.53], [0.46, 0.35, -1.6]]}, {"site": "O4", "mean": -1.79, "tensor": [[-0.89, -0.23, 0.16], [-0.19, -2.39, 1.02], [0.2, 1.05, -2.08]]}, {"site": "O5", "mean": -1.71, "tensor": [[-1.62, 0.27, -0.2], [0.27, -1.51, 0.22], [-0.31, 0.3, -2.0]]}, {"site": "O6", "mean": -1.66, "tensor": [[-2.28, -0.25, 0.07], [-0.22, -1.09, -0.03], [0.33, 0.15, -1.62]]}, {"site": "O7", "mean": -1.71, "tensor": [[-1.19, -0.18, -0.05], [-0.23, -2.82, 0.26], [-0.06, 0.4, -1.11]]}], "infrared_active_frequencies_cm-1": [93, 98, 100, 106, 123, 123, 127, 140, 145, 146, 153, 169, 171, 172, 175, 187, 196, 198, 210, 218, 241, 246, 249, 291, 309, 333, 337, 350, 365, 366, 370, 390, 406, 421, 424, 490, 495, 513, 520, 536, 537, 556, 556, 590, 594, 628, 635, 738, 740, 929, 940, 1000, 1002, 1019, 1021, 1049, 1061, 1090, 1103, 1139, 1151, 1178, 1193], "permittivity_that_each_adds": [0.02, 0.04, 0.28, 0.17, 0.3, 0.04, 0.01, 0.0, 0.0, 0.48, 0.11, 0.03, 0.33, 0.45, 0.0, 0.01, 0.17, 0.16, 0.07, 0.01, 0.0, 0.06, 0.0, 0.15, 0.11, 0.02, 0.02, 0.01, 0.0, 0.05, 0.03, 0.02, 0.01, 0.01, 0.01, 0.04, 0.09, 0.15, 0.08, 0.06, 0.06, 0.0, 0.0, 0.03, 0.0, 0.0, 0.01, 0.02, 0.01, 0.06, 0.1, 0.02, 0.03, 0.01, 0.04, 0.07, 0.01, 0.02, 0.08, 0.05, 0.03, 0.01, 0.0], "other_optical_frequencies_cm-1": [60, 79, 91, 103, 110, 115, 115, 121, 123, 133, 136, 137, 145, 157, 170, 173, 174, 179, 190, 195, 204, 213, 215, 245, 257, 272, 278, 295, 324, 328, 339, 360, 388, 389, 396, 406, 433, 436, 488, 495, 527, 528, 534, 538, 557, 574, 593, 597, 622, 638, 758, 759, 931, 952, 993, 996, 1033, 1037, 1044, 1049, 1084, 1096, 1134, 1137, 1149, 1174], "highest_polar_longitudinal_frequency_cm-1": 1201}, "ground_state": {"method": "r²SCAN+U", "program": "dft", "energy_above_hull_meV_per_atom": 0, "magnetic_order": "antiferromagnetic"}, "notes_on_the_results": {"notes": ["Perturbation theory here doesn't take r²SCAN with spin, so the electronic permittivity is PBEsol+U's, on the same structure. HSE06 gave no electronic permittivity. One of its runs stopped before its end. So PBEsol stood in for HSE06, with a U of 2.8 eV on Cr. In our tests PBEsol+U's value was 8 to 34% above HSE06's in seven magnets, and 81% in one with a narrow gap, so it doesn't compare well with another crystal's in HSE06.", "Of the 4.30 that the ions add to the mean permittivity, 0.48 comes from the vibration at 146 cm⁻¹ (kinetic energy 47% Sr and 45% O) and 0.45 from that at 172 cm⁻¹ (43% Cr and 41% O). The lowest vibration that adds 0.1 or more is at 100 cm⁻¹ (53% Sr, 29% O and 13% Cr), and adds 0.28. The polar vibrations' mean frequency, weighted by what each adds and taken over inverse squares, is 174 cm⁻¹.", "The lowest optical vibration's kinetic energy is 57% Sr, 23% O and 12% P, and the highest one's 56% O and 44% P.", "The structure's symmetry forbids piezoelectricity.", "For comparison, the crystal was relaxed again and calculated wholly in PBEsol, with a U of 2.8 eV on Cr. Its volume there is 0.5% smaller. Its gap on the k-mesh is then 2.84 eV. That gives a mean electronic permittivity of 3.03 and a static one of 7.63, with the lowest vibration at 58 cm⁻¹. That relaxation, and any run in PBEsol with phonons or Berry phases, count in this record's times, but not in its values."]}, "run_times": {"this_property": ["r²SCAN+U finite-difference Γ-point phonons with their ground state (88 atoms, 18 k-points, spin-polarised): 72 min on 16 vCPUs (AMD EPYC).", "r²SCAN+U single point with Berry-phase polarisation, 67 runs (88 atoms, 36 k-points, spin-polarised): 65 s to 7.0 min each on 16 vCPUs (AMD EPYC), summing to 3.9 h.", "HSE06 single point, unfinished (88 atoms, 9 k-points, spin-polarised): 5.0 h on 16 vCPUs (AMD EPYC).", "PBEsol+U single point, 3 runs (88 atoms, spin-polarised): from 62 s (12 k-points) to 91 s (36 k-points) on 4 vCPUs, summing to 3.8 min.", "PBEsol+U single point (88 atoms, 36 k-points, spin-polarised): 53 s on 16 vCPUs (AMD EPYC).", "PBEsol+U search for the lowest filling of the orbitals (88 atoms, 4 k-points, spin-polarised, light settings): 19 min on 4 vCPUs (AMD EPYC 7R43).", "PBEsol+U single point with band energies, 3 runs (88 atoms, 36 k-points, spin-polarised): from 58 s (bands at 6 k-points) to 1.7 min (bands at 34 k-points) on 16 vCPUs, summing to 3.7 min.", "PBEsol+U single point with band energies (88 atoms, 36 k-points, bands at 35 k-points, spin-polarised): 7 s on one H100 GPU.", "PBEsol+U DFPT permittivity and Born charges with their ground state (88 atoms, 18 k-points, further k-points of its own for the field's response, spin-polarised): 3.8 min on 16 vCPUs (AMD EPYC).", "PBEsol+U relaxation (88 atoms, 12 k-points, spin-polarised, 7 steps): 7 s on one H100 GPU.", "PBEsol+U DFPT Γ-point phonons, permittivity and Born charges with their ground state (88 atoms, 18 k-points, further k-points of its own for the field's response, spin-polarised): 39 min on 16 vCPUs (AMD EPYC).", "Together these used 176 vCPU-hours and 14 s of an H100."]}}